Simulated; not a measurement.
{"material": "amorphous SiO₂/largely crystalline HfO₂ with an oxide layer of 50% Eu and 50% La", "family": "dipole layers between amorphous silica and largely crystalline hafnia", "design": {"dopant": "La", "codopant": "Eu", "share": 50}, "added_cations_1e14_per_cm2": {"Eu": 3.63, "La": 3.63}, "method": "Learned potentials made this structure. NEP89 quenched the two films, and PET-MAD relaxed them, and then, with every mass set to 25 u, melted the middle of the stack at 5000 K, held it at 3200 K for 4.5 ps, cooled it to 1400 K in 9 ps and then to 100 K, and relaxed it. r²SCAN in VASP at 420 eV (PAW, Γ point, dipole correction) then relaxed it for up to 12 steps, towards 0.12 eV/Å. Atoms tagged 0 stayed where the potentials put them, and those tagged 2 moved as one body. A threshold shift is the vacuum step of a blank, which is the same stack with a layer of HfO₂, less this stack's. The learned potential is poor for open 4f shells, so it melted Y in place of Eu, and only the DFT relaxation tells the two apart. There Eu is trivalent, with its 4f electrons held in the core, so their levels are left out of the gap. Our DFT code has no PAW file of Eu, Gd or Yb with 4f in the core, so VASP calculated these cells. The undoped ones are our DFT code's.", "check_against_measurements": {"summary": "This method missed its check against measured shifts twice. At first, against the stack with no layer, only three of La, Al, Y, Mg and Sc had the right sign, where four were asked. The blank was brought in after that, and Ti, Ta, Sr and three lanthanides were tried, the last with Y standing in for them in the melt. Differences between layers were then 0.32 V off (root mean square), where 0.25 was allowed and predicting no change gives 0.44. Against the blank, ten of the 11 shifts were too negative, and two of the three measured as positive weren't reproduced. The most negative shift was about twice the largest reported for it, and for the four new elements with negative measured shifts, differences were no better than predicting none. So the check supports a large change's direction, and not its size. Most measured doses are unknown, and two values are inferred from abstracts. The other elements, and the gap, thickness and energy, are unchecked.", "properties": {"threshold shift": {"bar": "missed, with differences between layers 0.32 V off, where 0.25 was allowed and predicting no change gives 0.44, and two of three measured positive shifts not reproduced", "least_change_taken_as_resolved": "0.75 V"}}}, "limits": "There is no silicon channel, gate metal or fixed charge, and the layer was put at the interface by hand. The potentials have no explicit long-range electrostatics. PET-MAD's energies favour large dipoles more than r²SCAN's do, so it probably exaggerates differences between layers. The slab's free faces can set its gap. The melt's height is fixed by an assumed volume for each oxide, which the added thickness mostly repeats.", "zero_of_the_shifts": "The blank only adds HfO₂ to HfO₂, which should shift nothing, yet its vacuum step lies 0.26 ± 0.05 V from that of the stack with no layer, for an unknown cause. So the zero of these shifts is unsure by about that much, and those from the blank were mostly more negative than the measured ones.", "cells": 127, "threshold_shift_V": {"mean": -0.536, "standard_error": 0.068}, "added_thickness_angstrom": {"mean": 2.835, "standard_error": 0.022}, "slab_gap_r2SCAN_plus_HSE06_opening_eV": {"mean": 5.059, "standard_error": 0.06}, "energy_per_cation_from_crystalline_oxide_eV": {"mean": -0.355, "standard_error": 0.031}, "single_cells_shifts_V": [-0.0, -1.96, -2.56, -0.8, -0.87, -0.94, -0.1, -0.86, 0.74, -1.07, 0.19, -0.47, -0.79, -0.64, -0.3, -0.41, -1.78, -1.12, -0.24, 0.85, -1.78, -1.31, 0.13, -1.27, 0.01, 0.84, -2.73, -1.36, 0.21, -1.01, -0.44, -0.87, -1.0, -0.58, -0.25, -0.33, -0.27, 0.29, -0.46, -0.5, -0.45, -0.43, -0.72, -0.04, -1.63, 1.11, 0.67, 0.57, -0.48, 0.27, -0.3, -0.34, -0.56, -0.35, 0.9, -1.25, -0.91, -0.41, -0.81, -1.47, -0.68, -0.37, -0.73, -0.92, -0.94, -0.42, 1.08, -0.69, -1.43, -0.65, 0.3, -0.1, 0.29, -0.81, -0.94, -1.71, -0.49, -0.82, -1.88, -0.28, -0.52, -0.14, -0.31, -0.47, -0.39, -0.77, 0.2, -0.23, 0.35, -0.64, 0.64, -1.71, 0.12, 0.05, 0.32, -0.45, -1.38, -0.13, -2.17, -1.34, -1.28, -0.91, 0.54, 1.13, -0.26, -1.05, -1.45, -1.25, 1.04, -0.04, -1.49, -0.94, -0.05, -1.08, -0.06, -1.99, -0.8, -1.24, 0.19, 0.1, 0.02, 0.66, -1.13, -0.86, -0.28, -0.56, -1.35], "report": "Means over 127 cells, each ± its standard error. Of its oxygens, 45% also bind Si and 56% Hf. Its depths have a standard deviation of 2.0 Å.\nLa: effective coordination number 5.2, with La–O bonds of 2.42 Å. Of its oxygens, 44% also bind Si and 57% Hf. Its depths have a standard deviation of 2.1 Å.\nAgainst the stack with no layer, Si–O–Si bridges change by −2.5 ± 0.2 a cell, and oxygens on just one Si by +5.0 ± 0.4. Against the blank, whose HfO₂ itself opens about two bridges, they change by −0.4 ± 0.2 and +0.9 ± 0.4.\nThickness added to the stack with no layer: +2.83 ± 0.02 Å. The melt was held 2.91 Å taller, by an assumed 40.1 Å³ for each added cation with its oxygen, so this thickness mostly repeats an input.\nGap of the whole slab: 5.06 ± 0.06 eV, against 5.09 in the blank. It is r²SCAN's mean of 3.99 eV, plus the 1.07 eV that HSE06 adds in 4 of the cells.\nIn r²SCAN the highest filled state lies 91% on O, with 28% in the two unmelted outer layers. In r²SCAN the lowest empty state lies 56% on Hf, 18% on O, 15% on La, 7% on Eu, with 58% in the two unmelted outer layers. A state's shares are of its weight inside VASP's PAW spheres, and another division would give other shares.\nEnergy to take in a cation from Eu₂O₃ (space group 206, relaxed in r²SCAN in VASP) and La₂O₃ (space group 164, relaxed in r²SCAN in VASP): −0.36 ± 0.03 eV. It includes what the fast quench leaves in the glass.\nThe learned potential is poor for open 4f shells, so it melted Y in place of Eu, and only the DFT relaxation tells the two apart. The undoped ones are our DFT code's.\nr²SCAN's root mean square force on the melted atoms was 0.35 eV/Å before it relaxed them. The largest force left in a cell has a median of 0.29 eV/Å, and is at most 1.91.", "run_times": ["melt and quench of 2 cells with the learned potential PET-MAD, 64 runs (164 atoms): 2,066 to 4,894 s each on 4 vCPUs (AMD EPYC, Intel Xeon).", "r²SCAN relaxation in VASP, 127 runs (164 atoms): 2,316 to 6,812 s each on 16 vCPUs (AMD EPYC, Intel Xeon).", "HSE06 single point in VASP, 4 runs (164 atoms): 1,960 to 2,099 s each on 16 vCPUs (AMD EPYC)."]}